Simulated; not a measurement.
{"formula": "HfRhSi2", "space_group": "Cmcm", "property": "electric field gradients and quadrupole couplings", "method": {"name": "r²SCAN", "program": "dft", "known_error": "In our tests on 74 crystals, 83 quadrupole couplings of various elements lay typically 10% from the measured ones, and within 25% four times in five, though small ones can be far off."}, "notes": ["The gradients are for atoms at rest. Vzz is the tensor's principal value of largest size. A coupling is the size of eQVzz/h, for the isotope's tabulated quadrupole moment Q (Stone, IAEA, INDC(NDS)-0833, 2021). A site's number counts its element's sites in the structure's order.", "Spin–orbit coupling is left out, which can move the gradients at and beside Hf. In our tests it moved some heavy elements' by next to nothing, and Bi's in Bi₂Se₃ by over half."], "caution": "Some of these results are doubtful; see the notes after them.", "structure": {"cell": {"a": 3.598, "b": 17.993, "c": 3.871}, "sites": [["Hf", "4c", 0, 0.0836, 0.25], ["Rh", "4c", 0, 0.3338, 0.25], ["Si", "4c", 0, 0.4627, 0.25], ["Si", "4c", 0, 0.7457, 0.25]], "relaxed_in": "r²SCAN", "starting_structure": "a calculated one from the Alexandria database"}, "values": {"sites": {"Hf": {"Vzz_1e21_V_per_m2": 13.1, "asymmetry": 0.6, "Vzz_axis": "along b", "isotope": "177Hf", "quadrupole_coupling_size_MHz": 1066, "highest_NQR_line_MHz": 220}, "Rh": {"Vzz_1e21_V_per_m2": 5.03, "asymmetry": 0.68}, "Si1": {"Vzz_1e21_V_per_m2": 2.07, "asymmetry": 0.65}, "Si2": {"Vzz_1e21_V_per_m2": -2.11, "asymmetry": 0.57}}}, "ground_state": {"method": "r²SCAN", "program": "dft", "energy_above_hull_meV_per_atom": 101, "magnetic_order": "none"}, "notes_on_the_results": {"notes": ["At Rh, Si1 and Si2, a coarser mesh of k-points may change the gradient by up to a quarter, or by 0.04 × 10²¹ V/m² where it is small."]}, "run_times": {"this_property": ["r²SCAN single point with electric field gradients, 2 runs (8 atoms): 15 s (1,512 k-points) and 26 s (3,456 k-points) on 16 vCPUs (Intel Xeon)."]}}